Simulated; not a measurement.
{"fragment": "SiH3", "formula": "SiH3", "covered_by": "Cl*, 6 in the cell, or 5.7 a nm²", "face": "δ-Ni₂Si(100)", "about": "Part of a network of reactions for the thermal atomic layer deposition of Ni2Si on itself. The slab was cut from the crystal at rev-vdW-DF2's lattice (a = 5.016, b = 3.715, c = 7.040 Å), and is 6.9 Å thick, with its lowest 44% of atoms held and Ni outermost. In rev-vdW-DF2 it had the lowest surface energy, by only 1 to 3%, of 57 endings of 9 low-index faces that aren't polar, each in its smallest cell, at chemical potentials midway between those of the film's equilibria with its two neighbouring solids. In rev-vdW-DF2's tests of this slab with Cl, CO and an adatom, a finer k-mesh than the energies' moved an energy of adsorption by up to 0.007 eV (0.5%), a wider cell (where the site was the same) by 0.009 eV (0.7%), and more held layers by 0.07 eV (5.0%), where the percentages are of those energies' mean size. The film is taken to be this form of the crystal, though it may grow in another, or be amorphous.", "method": "Plane-wave PAW DFT in our DFT code. rev-vdW-DF2 made the structures and vibrations, from starts that learned potentials proposed, and r²SCAN+rVV10, optB88-vdW and RPBE are single points on those structures. optB88-vdW is close kin to rev-vdW-DF2, so their agreement shows little. RPBE has no dispersion, so it binds large fragments too weakly, to the slab and to each other. A star marks what is adsorbed. Energies are electronic, with no zero-point energy unless they say so. PET-MAD ran with D3 dispersion. The slab is Ni48Si24, with its lowest 32 atoms held, in a cell of 1.05 nm² by 22.5 Å, with a dipole correction. Its k-mesh is 2×2 shifted for structures and 3×3 for energies, which are extrapolated from a Gaussian smearing of 0.2 eV. Each energy had a search for lower electronic states. rev-vdW-DF2's also tested for a magnet, and the other methods have spin only where it found one. In a bond or a structure the slab's atoms are marked (s) and the layer's (l), and z is from the slab's highest atom under the layer alone. Atoms count as bonded within 1.22 times the sum of their covalent radii plus 0.1 Å, and hollows of different stacking aren't told apart. Wavenumbers are with the slab held still, so by the reduced mass the stretch of a bond to one of its atoms is too low, by up to about half where that atom is much the lighter. The layer is held still too, so the stretch of a heavy atom's bond to one of its light atoms can be several times too low. The layer's copies are spectators, and whatever the equation names is added to them. Every structure has that same count, which stay whole on the slab but are arranged anew, and its energy is taken against the layer alone, as its own search arranged it, which needn't be the lowest way. What is added can squeeze the spectators into the rest of a small cell, which can cost more than on a wide face at this coverage. Only a metal atom that is added, bare or in a complex, may bond to spectators, and not if one of its ligands is their like. Any other bond to one counts as another species, and so as another step. Whether such a layer would form, or last at a process's temperature, isn't tested here.", "the_layer_alone_in_rev-vdW-DF2": {"copies_by_their_bonds": {"Cl to 2 Ni": 4, "Cl to 1 Ni and 1 Si": 2}}, "known_errors": ["Against 9 binding energies of H, O and small molecules on Ru, Rh and Ir, derived from measurements, the mean absolute error was 0.33 eV (29% of the mean size) in rev-vdW-DF2, 0.49 (43%) in r²SCAN+rVV10, 0.33 (29%) in optB88-vdW and 0.29 (25%) in RPBE. In rev-vdW-DF2, all of them were too strong. RPBE's error is mostly that of NH₃ and two alkanes, which it binds too weakly or not at all. In rev-vdW-DF2, 7 differences between them of over 0.2 eV (0.61 on average) were 25% off, and 100% had the right sign. So rev-vdW-DF2 missed our pass mark (0.2 eV and 25%, with differences under 50% off and 85% right in sign). Trends between faces are barely tested. No measured case had a halogen, a precursor or a large ligand, or was on Mo or a compound.", "That check is of clean faces. Among spectators only two values were checked, water's binding among O on Ru and CO's barrier to burning among O on Rh (with 0.44 of a layer, against the measured 0.5), and the mean absolute error was 0.18 eV (20% of the mean size) in rev-vdW-DF2, 0.33 (37%) in r²SCAN+rVV10, 0.18 (21%) in optB88-vdW and 0.27 (30%) in RPBE. These are too few for a pass.", "A lower arrangement may exist. A fragment that is no step's reactant has seldom had such a start.", "Of 161 random states and tops on covered faces, a search twice as long from another seed found one lower by over 0.1 eV for 29 (18%), by 1.12 eV at most, and only a higher one for 25. It found one for 1 of the 2 that had none.", "In 14 random cases with no spin in the narrower cells, VASP's r²SCAN+rVV10 gave the saddles' heights over their two ends within 0.008 eV of this program's on average (1.0% of their mean size), and 0.04 eV at worst."], "search": "The learned potential PET-MAD relaxed 64 starts, and then 32 changes to the lowest. Some were set aside, as it bonded to a spectator (8 starts); a spectator rose out of contact with the slab (2 starts). Another learned potential relaxed the lowest again. DFT relaxed 4 of the proposed structures.", "reaction": "SiH4(g) → SiH3* + 0.5 H2(g)", "its_energy_eV": {"covered": {"rev-vdW-DF2": -1.31, "r²SCAN+rVV10": -1.55, "optB88-vdW": -1.21, "RPBE": -0.57, "range": "0.98 eV, 84% of their mean size (0.34 eV without RPBE)", "signs": "agree"}, "clean": {"rev-vdW-DF2": -1.87, "r²SCAN+rVV10": -2.19, "optB88-vdW": -1.64, "RPBE": -1.3}}, "rise_from_the_clean_face_eV": {"rev-vdW-DF2": 0.56, "r²SCAN+rVV10": 0.64, "optB88-vdW": 0.42, "RPBE": 0.73, "range": "0.31 eV, 53% of their mean size (0.22 eV without RPBE)", "signs": "agree"}, "in_rev-vdW-DF2": {"bonded": "Si to 2 Ni; H to 1 Ni", "bonded_on_the_clean_face": "Si to 3 Ni; H to 1 Ni (×2)", "bonds_to_the_slab_Å": {"Si1–Ni(s)": [2.3, 2.3], "H2–Ni(s)": [1.62]}, "own_bonds_Å": {"Si1–H2": 1.67, "Si1–H3": 1.49, "Si1–H4": 1.49}, "bader_charge_e": 0.23, "bader_charges_e": {"Si1": 1.97, "H2": -0.5, "H3": -0.62, "H4": -0.62}, "work_function_eV": {"the_layer_alone": 5.86, "with_it": 5.61}, "wavenumbers_cm-1": "140 167 300 317 468 596 685 902 1225 1519 2159 2177", "to_the_nearest_spectators_Å": ["H3–Cl(l) 2.77", "H4–Cl(l) 2.77", "Si1–Cl(l) 3.65"], "structure_Å": "Si1 0.00 0.00 1.42; H2 -1.15 -1.21 1.50; H3 -0.64 1.10 2.19; H4 1.14 -0.58 2.19; Ni(s) 0.52 0.55 -0.76; Ni(s) -1.18 -1.24 -0.12; Cl(l) -2.78 2.71 1.48; Cl(l) 2.85 -2.63 1.48; Cl(l) 2.51 2.65 1.44"}, "run_times": ["a search for a fragment's layers with the learned potential PET-MAD (86 atoms): 2,637 s on 16 vCPUs (AMD EPYC).", "anneals by molecular dynamics, and relaxations with a learned potential, and not DFT (78 atoms): 63 s on one shared H100.", "relaxations with a learned potential, and not DFT, 2 runs (78 to 82 atoms): 1 s each on one shared H100.", "rev-vdW-DF2 relaxation of a slab in our DFT code, 8 runs (78 to 82 atoms): 54 to 91 s each on 16 vCPUs (AMD EPYC, Intel Xeon).", "rev-vdW-DF2 single point on a slab in our DFT code, with a search for lower electronic states, 3 runs (78 to 82 atoms): 32 to 546 s each on 16 vCPUs (AMD EPYC, Intel Xeon).", "a search for a fragment's poses with the learned potential PET-MAD (76 atoms): 239 s on 16 vCPUs (AMD EPYC).", "a search for a fragment's poses among spectators with the learned potential PET-MAD (82 atoms): 242 s on 16 vCPUs (AMD EPYC).", "r²SCAN+rVV10 single point on a slab in our DFT code, with a search for lower electronic states, 2 runs (78 to 82 atoms): 158 to 183 s each on 16 vCPUs (AMD EPYC, Intel Xeon).", "optB88-vdW single point on a slab in our DFT code, with a search for lower electronic states, 2 runs (78 to 82 atoms): 41 to 44 s each on 16 vCPUs (AMD EPYC).", "RPBE single point on a slab in our DFT code, with a search for lower electronic states, 2 runs (78 to 82 atoms): 34 to 54 s each on 16 vCPUs (AMD EPYC).", "rev-vdW-DF2 force constants of an adsorbate by finite differences in our DFT code (82 atoms): 700 s on 16 vCPUs (Intel Xeon)."]}